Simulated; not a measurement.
{"formula": "CsLiS", "space_group": "P4/nmm", "property": "band gap", "method": {"name": "HSE06, without phonons or spin–orbit coupling, but for the values that name the coupling", "program": "dft", "known_error": "In our tests on 150 semiconductors to which it gave 1 to 4 eV, HSE06 missed the measured gap by 0.3 eV on average, and was up to about 1 eV too narrow in ionic ones."}, "values": {"band_gap_eV": 3.45, "gap_type": "direct", "valence_top_at": "Z", "conduction_bottom_at": "Z", "least_direct_gap_eV": 3.45, "band_gap_with_spin_orbit_eV": 3.41}, "structure": {"origin_choice": 2, "cell": {"a": 4.44, "c": 7.721}, "sites": [["Cs", "2c", 0.25, 0.25, 0.3438], ["Li", "2a", 0.75, 0.25, 0], ["S", "2c", 0.25, 0.25, 0.8389]], "relaxed_in": "r²SCAN+rVV10", "starting_structure": "a calculated one from the Alexandria database"}, "ground_state": {"method": "r²SCAN+rVV10", "program": "dft", "energy_above_hull_meV_per_atom": 0, "band_gap_eV": 2.78, "magnetic_order": "none"}, "notes_on_the_results": {"notes": ["The gap with spin–orbit coupling is HSE06's, less the 0.04 eV that the coupling takes from the gap in r²SCAN on this structure."]}, "run_times": {"this_property": ["HSE06 single point with band energies (6 atoms, 75 k-points, bands at 4 k-points): 12 s on 16 vCPUs (Intel Xeon).", "r²SCAN single point, 2 runs (6 atoms): 4 s (75 k-points) and 6 s (294 k-points) on 4 vCPUs (Intel Xeon).", "r²SCAN single point with band energies, 3 runs (6 atoms, 75 k-points): from 3 s (bands at 5 k-points) to 8 s (bands at 64 k-points) on 4 vCPUs (Intel Xeon), summing to 15 s.", "r²SCAN+SOC single point with band energies (6 atoms, 75 k-points, with a search for the band edges over many further k-points): 3 s on 16 vCPUs (AMD EPYC).", "Together these used 5.7 vCPU-minutes.", "Of these, the runs added for a study of the band edges with spin–orbit coupling (methods run: r²SCAN, r²SCAN+SOC) used 2.5 vCPU-minutes.", "A calculation may also rest on runs that weren't added for it."]}}